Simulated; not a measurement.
{"formula": "Cu2NiO4", "space_group": "I4_1/a", "property": "relaxed structure and formation energy", "method": {"name": "r²SCAN+U (U = 3 eV on Cu and 2.4 eV on Ni)", "program": "dft", "known_error": "On oxides, oxysalts and halides of mono- and divalent Cu in our tests, each left out of the fit of its elements' energies, it missed measured formation enthalpies by 0.02 eV per atom on average. Its competing phases and elements may have used one too. Put on one zero, their energies agreed within 0.13 meV per atom in nine of ten, but about one magnetic run in fifty ended in another state."}, "notes": ["A learned potential took the relaxation's first steps, and DFT finished it. No distortion of lower symmetry was looked for, except any that an order of spins or orbitals brings, so the crystal may be unstable against one.", "The hull is built from a list of measured and predicted phases of these elements, in the same method. Most of those were relaxed by a learned potential and then loosely by DFT, which in a few left the potential's cell as it was.", "The energies of the metals with a U, and of O₂, F₂ and Cl₂, each have a shift that is fitted to measured formation enthalpies.", "The formation energy is relative to Cu's fitted energy, Ni's fitted energy and O₂'s fitted energy.", "The relaxed crystal is itself among the listed phases, one from the Materials Project.", "In our tests on oxides of divalent Mn or Ni, the gap in r²SCAN with a U was mostly too narrow, by up to 1.8 eV.", "r²SCAN+U can choose the wrong magnetic order, or give one to a crystal that really has none."], "caution": "Some of these results are doubtful; see the notes after them.", "values": {"formation_energy_eV_per_atom": -0.676, "energy_above_hull_meV_per_atom": 145, "band_gap_eV": 0.7, "gap_is_direct": false, "least_direct_gap_eV": 0.95, "density_g_per_cm3": 6.16, "volume_Å3_per_atom": 9.62, "magnetic_order": "antiferromagnetic", "kind_of_order_is_decided_in_this_method": true, "net_moment_μB_per_formula_unit": 0.0, "dimensions_of_bonding": 3, "is_polar": false, "nearest_neighbours_Å": {"Cu–O": 1.83, "Ni–O": 2.05}, "neighbours": {"Cu": "4 O (2 at 1.83 and 2 at 1.84 Å) and 2 Cu at 2.64 Å [CuO₄ square, angles 86 to 94°]", "Ni": "8 O (4 at 2.05 and 4 at 2.49 Å)", "O": "2 Cu at 1.83 and 1.84 Å (112° apart) and 2 Ni at 2.05 and 2.49 Å"}, "shortest_distances_of_other_pairs_Å": {"Cu–Ni": 3.19, "Ni–Ni": 3.58}, "lowest_mixture_of_other_formulas": [{"formula": "CuO", "space_group": "C2/c", "share_of_atoms": 0.571, "formation_energy_eV_per_atom": -0.813, "structure_is_from": "the Materials Project"}, {"formula": "Ni7O8", "space_group": "Fm-3m", "share_of_atoms": 0.306, "formation_energy_eV_per_atom": -1.166, "structure_is_from": "our own calculations"}, {"formula": "O2", "share_of_atoms": 0.122}], "energy_above_that_mixture_meV_per_atom": 145}, "structure": {"origin_choice": 2, "cell": {"a": 5.286, "c": 9.635}, "sites": [["Cu", "8c", 0, 0, 0], ["Ni", "4b", 0, 0.25, 0.625], ["O", "16f", 0.1753, 0.049, 0.8375]], "relaxed_in": "r²SCAN+U (U = 3 eV on Cu and 2.4 eV on Ni)", "before_relaxation": {"source": "a calculated one from the Materials Project", "space_group": "I4_1/a", "origin_choice": 2, "cell": {"a": 5.323, "c": 9.864}, "sites": [["Cu", "8c", 0, 0, 0], ["Ni", "4b", 0, 0.25, 0.625], ["O", "16f", 0.1846, 0.0476, 0.8415]]}}, "notes_on_the_results": {"notes": ["Another structure of this formula, one from the Materials Project in space group C2/c, lies 1 meV per atom below the crystal, which counts as a tie, and has nearly the same volume.", "Occupations of the d shells' natural orbitals, out of 1 for each spin, with U = 3 eV on Cu and 2.4 eV on Ni: Cu, 1.00, 0.99 × 2, 0.97, 0.66 in both spins; Ni, majority 1.00, 0.99 × 3, 0.98 and minority 0.99, 0.98 × 2, 0.18, 0.09.", "The electrons with a U may settle in several states, and this is the lowest that a search found in this cell.", "The band gap is indirect, from the zone-boundary point k = (0.5, 0.5, 0) to Γ. The least direct gap lies at a point near k = (0.3, 0.3, 0). Here k is in the reciprocal axes of the conventional cell."]}, "run_times": {"relaxation_and_ground_state": ["The learned potential PET-OMat, first guess at the structure, which DFT may not use (14 atoms): 11 s on 4 vCPUs (AMD EPYC).", "r²SCAN+U single point, 7 runs (14 atoms): from 9 s (128 k-points, light settings) to 22 s (128 k-points, spin-polarised, light settings) on 4 vCPUs (AMD EPYC), summing to 92 s.", "r²SCAN+U single point, 7 runs (spin-polarised): from 11 s (14 atoms, 288 k-points) to 21 s (28 atoms, 64 k-points, light settings) on 16 vCPUs (AMD EPYC), summing to 1.9 min.", "r²SCAN+U search for the lowest filling of the orbitals, 2 runs (14 atoms, 16 k-points, spin-polarised, light settings): 11 to 57 s each on 4 vCPUs (AMD EPYC).", "r²SCAN+U relaxation (14 atoms, 128 k-points, spin-polarised, 7 steps): 14 s on 16 vCPUs (AMD EPYC).", "r²SCAN+U single point with band energies, 2 runs (14 atoms, 300 k-points, spin-polarised): 18 s (bands at 18 k-points) and 32 s (bands at 127 k-points) on 16 vCPUs (AMD EPYC).", "Together these used 59 vCPU-minutes."]}}